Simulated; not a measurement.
{"formula": "BiCrSbO6", "space_group": "P4_2nm", "property": "lattice thermal conductivity", "of": {"temperature_K": 300}, "method": {"name": "the phonons' Boltzmann equation with three-phonon, four-phonon and isotope scattering but none by spins, and wave-like tunnelling between branches, on forces from r²SCAN+U", "program": "The DFT code, phono3py 4.13 and FourPhonon 1.3, with our own scripts for the force constants", "known_error": "In our test of r²SCAN near 300 K on 44 crystals that are bonded in three dimensions, it lay typically 13% above single crystals' measured values and 50% above polycrystals', and one in ten was off by a factor of 2. None of those was a metal or a magnet, or held hydrogen."}, "notes": ["Bi and Sb are ordered here on sites with like surroundings, over which a real sample may mix them at random. The conductivity is the ordered model's. Scattering by disorder is left out, so the disordered alloy's may be several times lower, above all where it mixes unlike masses.", "The conductivity is a mean over directions, for the perfect lattice as it is at 0 K, whether or not that survives to this temperature.", "The force constants were fitted to the forces in 40 randomly displaced supercells, without the long-range forces of Born charges, for which the crystal's gap in r²SCAN+U is too narrow.", "The strongest bonds set the cubic forces' share, which says little of a loosely held atom.", "The carriers' medians are weighted by the heat that each mode carries, and that of the free path needn't be the product of the other two. These medians follow whichever modes still carry the heat, so more scattering can raise them.", "Branches are counted from the lowest at each wavevector.", "The phonons' mesh has 405 wavevectors, and a listed mode's share of the heat is that of all its equivalent wavevectors together. The modes nearest Γ also stand for the longer waves that the mesh misses, so their shares, and those of the lowest frequencies, depend on the mesh.", "Tunnelling between branches is in the conductivity, and is left out of the shares of the heat and of the medians.", "The heat capacity and the diffusivity too are the vibrations' alone.", "Wavevectors q are in the reciprocal axes of the conventional cell.", "The vibrations are calculated without spin–orbit coupling, which can shift them with such heavy atoms.", "The remaining notes are on the crystal's structure and ground state.", "A non-collinear magnetic order, of which none was calculated, may be lower.", "In our tests on oxides, the gap in r²SCAN with a U missed measured ones by 0.5 eV on average, and was about as often too wide as too narrow.", "r²SCAN+U can choose the wrong magnetic order, or give one to a crystal that really has none."], "caution": "The crystal's structure or ground state is in some doubt; see the notes after the results.", "values": {"conductivity_W_per_m_K": 8.7, "conductivity_by_axis_W_per_m_K": {"a": 8.9, "b": 8.9, "c": 8.2}, "isotopically_pure_conductivity_W_per_m_K": 8.7, "conductivity_in_100_nm_grains_W_per_m_K": 5.2, "conductivity_by_axis_within_one_100_nm_grain_W_per_m_K": {"a": 5.5, "b": 5.5, "c": 4.4}, "frequency_below_which_heat_is_carried_in_100_nm_grains_cm-1": {"50%": 81, "90%": 221}, "percent_of_heat_by_the_lowest_three_branches_in_100_nm_grains": 53, "lattice_thermal_diffusivity_mm2_per_s": 3.3, "isochoric_heat_capacity_MJ_per_m3_K": 2.63, "heat_carriers": {"median_free_path_nm": 55, "median_speed_km_per_s": 2.9, "median_lifetime_ps": 16, "percent_of_heat_capacity_that_carries_half_the_heat": 0.73}, "frequency_below_which_heat_is_carried_cm-1": {"50%": 58, "90%": 170}, "percent_of_heat_by_frequency_cm-1": {"0 to 25": 6, "25 to 50": 31, "50 to 75": 26, "75 to 100": 14, "100 to 125": 6, "125 to 150": 4, "150 to 175": 3, "175 to 200": 2, "200 to 225": 2, "225 to 250": 1, "over 250": 4}, "percent_of_heat_by_branch": {"1": 29, "2": 20, "3": 19, "4": 4, "5": 9, "6": 2, "7 to 54": 16}, "modes_that_carry_the_most_heat": [{"branch": 3, "at": "q = (0, 0, 1/5)", "equivalent_wavevectors": 2, "frequency_cm-1": 51, "speed_km_per_s": 7.1, "lifetime_ps": 60, "percent_of_heat": 5.5}, {"branch": 3, "at": "q = (1/9, 0, 0)", "equivalent_wavevectors": 4, "frequency_cm-1": 43, "speed_km_per_s": 5.2, "lifetime_ps": 44, "percent_of_heat": 5.2}, {"branch": 1, "at": "q = (1/9, 0, 0)", "equivalent_wavevectors": 4, "frequency_cm-1": 25, "speed_km_per_s": 3.2, "lifetime_ps": 120, "percent_of_heat": 5.2}, {"branch": 1, "at": "q = (1/9, 0, 1/5)", "equivalent_wavevectors": 8, "frequency_cm-1": 35, "speed_km_per_s": 3.1, "lifetime_ps": 70, "percent_of_heat": 4.8}, {"branch": 2, "at": "q = (1/9, 0, 1/5)", "equivalent_wavevectors": 8, "frequency_cm-1": 41, "speed_km_per_s": 3.9, "lifetime_ps": 28, "percent_of_heat": 2.8}, {"branch": 2, "at": "q = (1/9, 1/9, 1/5)", "equivalent_wavevectors": 8, "frequency_cm-1": 50, "speed_km_per_s": 3.8, "lifetime_ps": 31, "percent_of_heat": 2.8}, {"branch": 2, "at": "q = (1/9, 0, 0)", "equivalent_wavevectors": 4, "frequency_cm-1": 36, "speed_km_per_s": 4.5, "lifetime_ps": 30, "percent_of_heat": 2.5}, {"branch": 1, "at": "q = (0, 0, 1/5)", "equivalent_wavevectors": 2, "frequency_cm-1": 22, "speed_km_per_s": 3.0, "lifetime_ps": 140, "percent_of_heat": 2.4}], "heat_capacity_weighted_anharmonic_linewidth_percent_of_frequency": 1.4, "cubic_forces_at_classical_thermal_displacements_percent_of_harmonic": 14, "four_phonon_percent_of_heat_carrying_phonons_scattering": 3, "tunnelling_percent_of_conductivity": 3}, "structure": {"cell": {"a": 4.777, "c": 9.63}, "sites": [["Bi", "2a", 0, 0, 0], ["Cr", "2a", 0, 0, 0.3305], ["Sb", "2a", 0, 0, 0.6674], ["O", "4c", 0.1752, 0.1752, 0.5001], ["O", "4c", 0.2032, 0.2032, 0.8174], ["O", "4c", 0.2028, 0.2028, 0.1816]], "relaxed_in": "r²SCAN+U (U = 1 eV on Cr)", "starting_structure": "a calculated one from the Alexandria database"}, "ground_state": {"method": "r²SCAN+U", "program": "dft", "energy_above_hull_meV_per_atom": 121, "magnetic_order": "antiferromagnetic"}, "notes_on_the_results": {"notes": ["The forces are those of the antiferromagnetic state that was calculated, at 0 K. Its spins or orbitals then have less symmetry than the crystal, so the fit averages the force constants over their domains, and misses the harmonic forces by 2.8%. Heat that the spins carry is left out, and so is their scattering of phonons. That scattering would lower the lattice's part, above all where the spins are disordered. In our test at 300 K, MnF₂, MnO and MnTe, and NiO and Fe₂O₃ with a U, came out at 0.7 to 1.4 times their measured conductivities, but Cr₂O₃ at 3.4 times.", "The conductivity would be 4% higher without four-phonon scattering, and unchanged in the relaxation-time approximation.", "Our own correction for the longest sound waves, which phono3py's mesh samples poorly, gives 16% of the conductivity.", "The grains' walls are taken to scatter every phonon. The conductivity in grains includes 0.30 W/(m K) of tunnelling, which was calculated again with the walls' scattering added to the modes' widths. The values by axis within one grain include tunnelling.", "Tunnelling isn't calculated again for the mean values without four-phonon scattering and with one isotope of each element, but is held at 0.29 W/(m K).", "By the fitted force constants, the lowest optical mode at Γ is 66 cm⁻¹, moving the atoms mostly perpendicular to c, with 80% of its kinetic energy on Bi and 13% on Sb; and the lowest mode of the waves that double the cell, at Z, is 44 cm⁻¹, moving the atoms mostly perpendicular to c, with 65% of its kinetic energy on Bi, 17% on Sb and 12% on O. A mode can be low because its atoms are heavy, so these shares needn't show which atom is held most loosely.", "A separate calculation of its harmonic spectrum, by frozen waves, found no imaginary mode at its own wavevectors.", "The remaining notes are on the crystal's structure and ground state.", "The ground state's band edges weren't searched for again with spin–orbit coupling, so its gap with that may be too wide."]}, "run_times": {"this_property": ["Drawing of randomly displaced supercells: 2 s on 4 vCPUs (AMD EPYC).", "r²SCAN+U single point, 44 runs (spin-polarised): from 2.3 min (108 atoms, 18 k-points) to 17 min (180 atoms, 32 k-points) on 16 vCPUs (AMD EPYC), summing to 4.5 h.", "phono3py and FourPhonon, phonon Boltzmann transport with three-phonon scattering and randomly sampled four-phonon processes, after a fit of force constants to given forces (18 atoms, 405 three-phonon q-points): 3.4 min on 16 vCPUs (AMD EPYC).", "Together these used 74 vCPU-hours."]}}